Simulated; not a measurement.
{"formula": "Sc2Ti2O7", "space_group": "C2/m", "property": "elastic stiffness", "method": {"name": "r²SCAN, from the stresses under strains of about 1% with the atoms relaxed, at 0 K", "program": "dft", "known_error": "In our tests of r²SCAN on semiconductors and insulators without moments, the bulk modulus was typically 6% from the measured one (167 crystals), and the shear modulus 4%, mostly too high (57)."}, "notes": ["The constants are the independent ones, in Voigt's notation, with x along a and y in the plane of a and b.", "The first three moduli are a polycrystal's, as Hill's means of Reuss's and Voigt's bounds, and they give the sound speeds and the Debye temperature. The hydrostatic bulk modulus is a single crystal's, in the limit of zero pressure. The minimum conductivity is Cahill's estimate of what vibrations alone would carry in the same solid fully disordered, at high temperature, and isn't the crystal's.", "An elastically stable crystal can still have unstable vibrations.", "The remaining notes are on the crystal's structure and ground state.", "In a wide-gap oxide of Ti, V, Nb, Ta, Mo or W, the gap in r²SCAN is typically 0 to 15% below the measured edge of absorption, by our tests."], "structure": {"cell": {"a": 6.365, "b": 8.891, "c": 5.171, "beta": 100.38}, "sites": [["Sc", "4g", 0, 0.3126, 0], ["Ti", "4i", 0.2541, 0, 0.395], ["O", "2c", 0, 0, 0.5], ["O", "4i", 0.4318, 0, 0.7314], ["O", "8j", 0.2288, 0.1724, 0.1996]], "relaxed_in": "r²SCAN", "starting_structure": "a calculated one from the Materials Project"}, "values": {"bulk_modulus_GPa": 147, "shear_modulus_GPa": 51.6, "young_modulus_GPa": 139, "poisson_ratio": 0.34, "elastically_stable": true, "elastic_constants_GPa": {"C11": 285, "C12": 121, "C13": 114, "C22": 180, "C23": 105, "C33": 218, "C44": 43.1, "C55": 61.5, "C66": 54.9, "C15": -5.0, "C25": 26.9, "C35": -2.2, "C46": 11.2}, "density_g_per_cm3": 3.43, "hydrostatic_bulk_modulus_GPa": 143, "bulk_modulus_bounds_GPa": [143, 151], "shear_modulus_bounds_GPa": [48.5, 54.8], "universal_anisotropy_index": 0.7, "bulk_over_shear_modulus": 2.85, "young_moduli_along_x_y_z_GPa": [185, 96.3, 144], "linear_compressibilities_along_x_y_z_per_TPa": [0.97, 3.82, 2.22], "longitudinal_sound_speed_km_per_s": 7.93, "transverse_sound_speed_km_per_s": 3.88, "mean_sound_speed_km_per_s": 4.36, "debye_temperature_K": 550, "minimum_lattice_thermal_conductivity_W_per_m_K": 1.6}, "ground_state": {"method": "r²SCAN", "program": "dft", "energy_above_hull_meV_per_atom": 10, "magnetic_order": "none"}, "run_times": {"this_property": ["r²SCAN relaxation in a fixed cell for the elastic constants, 9 runs (11 atoms, 144 k-points): from 4 s (1 step) to 43 s (6 steps) on 16 vCPUs (AMD EPYC), summing to 3.0 min."]}}